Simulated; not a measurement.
{"formula": "Ba3SrMg4F16", "space_group": "Cm", "property": "large polarons", "method": {"name": "r²SCAN, by Fröhlich's model and Feynman's solution of it, from the band masses, the Born charges and the vibrations at Γ", "program": "dft", "known_error": "In our tests on six simple semiconductors and halides, the electrons' coupling lay within 20% of the value that follows from measurements in five (listed by Devreese, arXiv:cond-mat/0004497) and was half of it in CuCl (whose measured phonon we took from memory), and holes, edges of d or f bands and compounds of Pb, Bi or Po weren't tested."}, "notes": ["Masses are in electron masses, at the polar phonons' energy from each band edge, and α is the Fröhlich coupling. The model leaves out short-range forces, which can trap a carrier whatever its α.", "The remaining notes are on the crystal's structure and ground state.", "The gap of a halide in r²SCAN is typically 25 to 35% too narrow, by our tests."], "values": {"electron_frohlich_coupling": 5.38, "electron_polaron_binding_meV": 221, "electron_polaron_mass_m_e": 2.7, "hole_frohlich_coupling": 28.8, "hole_polaron_binding_meV": null, "hole_polaron_mass_m_e": null, "mean_longitudinal_polar_phonon_meV": 38}, "structure": {"cell": {"a": 18.437, "b": 4.078, "c": 11.54, "beta": 128.23}, "sites": [["Ba", "2a", 0, 0, 0], ["Ba", "2a", 0.0045, 0, 0.5017], ["Ba", "2a", 0.2978, 0, 0.0508], ["Sr", "2a", 0.3107, 0, 0.5657], ["Mg", "2a", 0.5651, 0, 0.7959], ["Mg", "2a", 0.5645, 0, 0.2948], ["Mg", "2a", 0.7357, 0, 0.2246], ["Mg", "2a", 0.7368, 0, 0.7118], ["F", "2a", 0.0662, 0, 0.2939], ["F", "2a", 0.0724, 0, 0.7984], ["F", "2a", 0.2303, 0, 0.212], ["F", "2a", 0.2334, 0, 0.6995], ["F", "2a", 0.4524, 0, 0.5863], ["F", "2a", 0.4513, 0, 0.0855], ["F", "2a", 0.4791, 0, 0.8396], ["F", "2a", 0.482, 0, 0.3459], ["F", "2a", 0.6193, 0, 0.1908], ["F", "2a", 0.6258, 0, 0.6991], ["F", "2a", 0.6745, 0, 0.0031], ["F", "2a", 0.676, 0, 0.4977], ["F", "2a", 0.8095, 0, 0.4383], ["F", "2a", 0.8153, 0, 0.9257], ["F", "2a", 0.846, 0, 0.2355], ["F", "2a", 0.8474, 0, 0.7217]], "relaxed_in": "r²SCAN", "starting_structure": "a calculated one from the Materials Project"}, "ground_state": {"method": "r²SCAN", "program": "dft", "energy_above_hull_meV_per_atom": 14, "magnetic_order": "none"}, "notes_on_the_results": {"notes": ["ε∞ is 2.19 and ε₀ is 11.3, and 1/ε∞ − 1/ε₀, as a mean over directions, is 0.361. The longitudinal polar modes that screen most lie between 13 and 71 meV. One mean stands for them only roughly.", "Electrons: the conductivity mass is 0.55, and α uses ⟨√m⟩² = 0.55. Summed over the polar modes, α is 5.38, and with a mean phonon of 38 meV the length √(ħ/2mω) is 13.5 Å. The polaron is bound by 221 meV, and its mass is 2.7.", "Holes: the conductivity mass is 7.7, and α uses ⟨√m⟩² = 15. Summed over the polar modes, α is 28.79, and with a mean phonon of 37 meV the length √(ħ/2mω) is 2.7 Å. The polaron is bound by 3320 meV, and its mass is 690000. With the band's anisotropy, the coupling is taken to add to the polaron's mass as α = 46.30 would in a round band. By direction and band, the masses run from about 2.7 to 140 or more, so one mass stands for them only roughly. The polaron's binding and mass count as no value, since so strongly coupled a carrier may well trap itself and hop, which a large polaron's model doesn't describe. Another valley, 0.12 eV further from the gap, is left out."]}, "run_times": {"this_property": ["r²SCAN DFPT Γ-point phonons, permittivity and Born charges with their ground state (24 atoms, 24 k-points, further k-points of its own for the field's response): 56 s on 16 vCPUs (AMD EPYC).", "r²SCAN single point with band energies, 2 runs (24 atoms, 24 k-points): 25 s (bands at 105 k-points) and 51 s (bands at 393 k-points) on 16 vCPUs (AMD EPYC).", "r²SCAN single point with band energies, 3 runs (24 atoms, 24 k-points): from 15 s (bands at 1 k-point) to 18 s (bands at 5 k-points) on 4 vCPUs (AMD EPYC), summing to 48 s.", "Together these used 38 vCPU-minutes."]}}